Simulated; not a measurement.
{"formula": "Sb4(P2Se6)3", "space_group": "P2_1/c", "property": "point defect", "of": {"defect": "Cl on Se's site", "site": ["Se", "4e", 0.1578, 0.6498, 0.1077]}, "method": {"name": "HSE06 supercell at one k-point, with the atoms held where r²SCAN+rVV10 left them after a search in PBEsol, and corrected for its size", "program": "VASP 6.6.1, with our DFT code for the band gap and the permittivities, and pydefect 0.10.1 for the correction", "known_error": "Twenty donors' levels were 0.13 eV from measured ones on average, but the eight deeper than 0.1 eV were 0.3 off and the worst 1.2."}, "notes": ["Only the nearest neighbours are listed, so longer bonds may be left out.", "The remaining notes are on the crystal's structure and ground state.", "The gap in r²SCAN+rVV10 is typically 20 to 30% too narrow, by our tests."], "caution": "Some of these results are doubtful; see the notes after them.", "values": {"host_band_gap_eV": 2.07, "stable_charges": null, "transition_levels": [{"charges": "+1/-1", "above_valence_band_eV": null, "below_conduction_band_eV": null}]}, "structure": {"cell": {"a": 9.553, "b": 7.49, "c": 22.884, "beta": 113.64}, "sites": [["Sb", "4e", 0.0531, 0.0906, 0.343], ["Sb", "4e", 0.3896, 0.2129, 0.6422], ["P", "4e", 0.0752, 0.0704, 0.1439], ["P", "4e", 0.2472, 0.6491, 0.6856], ["P", "4e", 0.4229, 0.5477, 0.9513], ["Se", "4e", 0.1255, 0.1526, 0.0608], ["Se", "4e", 0.1483, 0.0537, 0.8811], ["Se", "4e", 0.1491, 0.2258, 0.7176], ["Se", "4e", 0.1578, 0.6498, 0.1077], ["Se", "4e", 0.1985, 0.5766, 0.9575], ["Se", "4e", 0.2242, 0.7487, 0.2698], ["Se", "4e", 0.4327, 0.1423, 0.3829], ["Se", "4e", 0.4739, 0.5356, 0.7025], ["Se", "4e", 0.4823, 0.1834, 0.053]], "relaxed_in": "r²SCAN+rVV10", "starting_structure": "a calculated one from the Materials Project"}, "ground_state": {"method": "r²SCAN+rVV10", "program": "our DFT code", "energy_above_hull_meV_per_atom": 0, "magnetic_order": "none"}, "notes_on_the_results": {"notes": ["Charges from +1 to −1 were calculated, in a supercell of 112 atoms whose images lie 12.1 Å apart. There, at one mean-value k-point, away from Γ, VASP relaxed twelve defect structures with PBEsol, and then, with r²SCAN+rVV10, the best at each charge that the defect held. A relaxation stops, often at its first step in the second functional, once it is predicted to gain under 4 meV more in the first or 8 meV in the second, and that gain is counted. One that runs out of steps may have up to 50 meV left. The size correction (after Kumagai and Oba) uses a static permittivity of 13 to 50 by axis. Of three sites it is on the one that is lowest at a charge of +1, by 0.00 and 0.02 eV in PBEsol. Its other charges were started only there, and on another site its levels may differ. Of the nine sites that Se has, only three were calculated.", "VASP then ran HSE06 on two of the defect's structures and on the perfect cell, with the atoms held. Those are the states that were stable in r²SCAN or might become so, and the hybrid hasn't tested any other charge. The valence-band top is the perfect cell's highest level, moved by r²SCAN's step from its k-point to the true top, and the gap of 2.1 eV is HSE06's by our DFT code. These values leave out spin–orbit coupling, which narrows the ground state's gap by 0.04 eV.", "As the Fermi level rises through the gap, the defect's charge seems to go from +1 to −1. (+1/−1) isn't settled: at a charge of 0, the search for a trapped electron found only one that has at most a quarter of its orbital on any one atom, and whose depth this method can't give. Such a carrier can still be a small polaron that one atom shares with its neighbours. By r²SCAN or r²SCAN+rVV10, with the self-interaction taken out, most that we examined had over two thirds of their orbital on seven atoms. Whatever that state's energy, the charges +1 and −1 cross 1.36 eV above the valence-band top and 0.71 eV below the conduction-band bottom, so the donor level is at least that deep. The charge of −1 may not be stable at all, since the state at a charge of 0 may lie lower.", "Counting from the valence-band top, the study from r²SCAN+rVV10's energies, in the same gap, has (+1/−1) unsettled at 1.28 eV.", "At a charge of +1, it has 1 P at 2.06 Å, where Se had 1 P at 2.23 Å and 1 Sb at 2.71 Å (of which 1 Sb is now 3.81 Å away), and lies 0.3 Å off the site, and one Sb atom has moved 0.9 Å away from the defect's site. At a charge of −1, it has 1 Sb at 2.57 Å, 1 P at 2.97 Å and 1 Se at 3.01 Å, where Se had 1 P at 2.23 Å and 1 Sb at 2.71 Å, and lies 0.8 Å off the site."]}, "run_times": {"this_property": ["Our DFT code, r²SCAN single point, 2 runs (56 atoms): 18 s (9 k-points) and 47 s (32 k-points) on 16 vCPUs (AMD EPYC).", "Our DFT code, r²SCAN single point with band energies, 4 runs (56 atoms): from 33 s (18 k-points, bands at 4 k-points) to 1.9 min (9 k-points, bands at 32 k-points) on 16 vCPUs, summing to 4.7 min.", "Our DFT code, HSE06 single point with band energies (56 atoms, 4 k-points, bands at 3 k-points): 2.7 h on 32 vCPUs (AMD EPYC).", "Our DFT code, r²SCAN DFPT Γ-point phonons, permittivity and Born charges with their ground state (56 atoms, 12 k-points, 24-point k-mesh for the density and further k-points of its own for the field's response): 22 min on 16 vCPUs (AMD EPYC).", "Our DFT code, r²SCAN DFPT Γ-point phonons with their ground state (56 atoms, 40 k-points): 34 min on 16 vCPUs (AMD EPYC).", "pydefect, finite-size charge corrections, 30 runs: 2 to 11 s each on 4 vCPUs, summing to 2.0 min.", "Its runs, timed or not, include those on the perfect crystal, and the semilocal search for the defect's structures."]}}